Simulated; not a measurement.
{"fragment": "CHOH", "formula": "CH2O", "face": "Mo(111)", "about": "Part of a network of reactions for the thermal atomic layer deposition of Mo on itself. The slab was cut from the crystal at rev-vdW-DF2's lattice (a = 3.149 Å), and is 9.7 Å thick, with its lowest 50% of atoms held. In rev-vdW-DF2 its surface energy is 8% above that of the lowest face that was tried, (110). In rev-vdW-DF2's tests of this slab with Cl, CO and an adatom, a finer k-mesh than the energies' moved an energy of adsorption by up to 0.03 eV (1.5%), a wider cell (where the site was the same) by 0.010 eV (0.6%), and more held layers by 0.06 eV (3.7%), where the percentages are of those energies' mean size.", "method": "Plane-wave PAW DFT. rev-vdW-DF2 made the structures and vibrations, from starts that learned potentials proposed, and r²SCAN+rVV10, optB88-vdW and RPBE are single points on those structures. optB88-vdW is close kin to rev-vdW-DF2, so their agreement shows little, and RPBE has no dispersion, so it binds large fragments too weakly. A star marks what is adsorbed. Each fragment is alone in its cell on a clean face, where a film that grows is crowded and rough. Energies are electronic, with no zero-point energy unless they say so. The slab is Mo84, with its lowest 42 atoms held, in a cell of 1.20 nm² by 25 Å, with a dipole correction. Its k-mesh is 2×2 shifted for structures and 3×3 shifted for energies, which are extrapolated from a Gaussian smearing of 0.2 eV. Each energy had a search for lower electronic states. rev-vdW-DF2's also tested for a magnet, and the other methods have spin only where it found one. Free molecules and solids were relaxed in rev-vdW-DF2 too, in cells and meshes of their own, and each method has one cutoff for them and the slab. Atoms count as bonded within 1.22 times the sum of their covalent radii plus 0.1 Å, and hollows of different stacking aren't told apart. Wavenumbers are with the slab held still, so by the reduced mass the stretch of a bond to one of its atoms is too low, by up to about half where that atom is much the lighter.", "search": "The learned potential PET-MAD relaxed 40 starts, which were made by docking it at random sites. It then tried 16 changes to the lowest. Another learned potential relaxed 96 more starts. DFT relaxed 5 of the proposed structures.", "known_errors": ["Against 9 binding energies of H, O and small molecules on Ru, Rh and Ir, derived from measurements, the mean absolute error was 0.33 eV (29% of the mean size) in rev-vdW-DF2, 0.49 (43%) in r²SCAN+rVV10, 0.33 (29%) in optB88-vdW and 0.29 (25%) in RPBE. In rev-vdW-DF2, all of them were too strong. RPBE's error is mostly that of NH₃ and two alkanes, which it binds too weakly or not at all. In rev-vdW-DF2, 7 differences between them of over 0.2 eV (0.61 on average) were 25% off, and 100% had the right sign. So rev-vdW-DF2 missed our pass mark (0.2 eV and 25%, with differences under 50% off and 85% right in sign). Trends between faces are barely tested. No measured case had a halogen, a precursor or a large ligand, or was on Mo or a compound.", "A random 75 early fragments were searched again, about three times as hard and from another seed. In rev-vdW-DF2 that found a state over 0.1 eV lower (3% of a mean formation energy) in 6 of them, by at most 0.8 eV. The larger ones among them had had about 50 to 65 starts on PET-MAD, where later ones have 112."], "first_starts_that_became_something_else_on_PET-MAD": {"CH* + OH*": 1}, "formation_energy_eV": {"reaction": "CH4(g) + H2O(g) → CHOH* + 2 H2(g)", "rev-vdW-DF2": 1.04, "r²SCAN+rVV10": 1.13, "optB88-vdW": 1.04, "RPBE": 1.76, "range": "0.72 eV, 58% of their mean size (0.09 eV without RPBE)", "signs": "agree"}, "in_rev-vdW-DF2": {"bonded": "C to 3 Mo; O to 1 Mo", "bonds_to_the_slab_Å": {"C1–Mo(s)": [2.2, 2.24, 2.6], "O3–Mo(s)": [2.21]}, "own_bonds_Å": {"C1–H2": 1.1, "C1–O3": 1.49, "O3–H4": 1.0}, "bader_charge_e": -0.8, "bader_charges_e": {"C1": -0.27, "H2": 0.02, "O3": -1.06, "H4": 0.51}, "work_function_eV": {"clean": 4.27, "with_it": 4.3}, "d_band_centre_of_the_bonded_atoms_when_clean_eV": -0.13, "largest_move_of_a_slab_atom_Å": 0.2, "wavenumbers_cm-1": "127 217 266 323 451 586 660 768 1075 1242 2929 3124", "poses_and_their_eV_above_it_on_the_structures_mesh": [["C to 3 Mo; O to 1 Mo", 0.0], ["C to 3 Mo; O to 1 Mo", 0.24], ["C to 3 Mo", 0.31]], "structure_Å": "C1 0.00 0.00 1.27; H2 0.26 -0.64 2.13; O3 -1.22 0.72 1.72; H4 -1.16 1.63 1.32; Mo(s) 0.08 -0.91 -0.73; Mo(s) -2.30 -0.35 0.12; Mo(s) 1.60 1.04 0.10"}, "run_times": ["a search for a fragment's poses with the learned potential PET-MAD (88 atoms): 440 s on 16 vCPUs (Intel Xeon).", "relaxations with a learned potential, and not DFT (88 atoms): 17 s on one shared H100.", "rev-vdW-DF2 relaxation of a slab, 6 runs (84 to 88 atoms): 71 to 545 s each on 16 vCPUs (AMD EPYC, Intel Xeon).", "rev-vdW-DF2 single point on a slab, with a search for lower electronic states, 3 runs (84 to 88 atoms): 55 to 929 s each on 16 vCPUs (AMD EPYC, Intel Xeon).", "r²SCAN+rVV10 single point on a slab, with a search for lower electronic states, 2 runs (84 to 88 atoms): 183 to 211 s each on 16 vCPUs (AMD EPYC).", "optB88-vdW single point on a slab, with a search for lower electronic states, 2 runs (84 to 88 atoms): 81 to 243 s each on 16 vCPUs (Intel Xeon).", "RPBE single point on a slab, with a search for lower electronic states, 2 runs (84 to 88 atoms): 125 to 168 s each on 16 vCPUs (Intel Xeon).", "rev-vdW-DF2 force constants of an adsorbate by finite differences in the DFT code (88 atoms): 599 s on 16 vCPUs (Intel Xeon)."]}